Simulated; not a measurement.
{"pair": "Fe–Cs", "atomic_numbers": [26, 55], "series": ["Short-range repulsion between Fe and another atom", "Short-range repulsion between Cs and another atom"], "about": "The energy of two neutral atoms as they're pushed together, over that of the separate atoms in the same method. It sets how an ion scatters and slows in plasma etching, sputtering and implantation. Each value is that of the lowest electronic state found with the nuclei at rest. A real collision can be too fast to stay in that state, and can eject electrons, and in a solid the neighbours change the last few eV.", "method": "All-electron calculations in PySCF, spin-unrestricted, with scalar relativity (spin-free X2C), Gaussian nuclei, density fitting and no spin–orbit coupling. The basis is Dyall's uncontracted all-electron triple-zeta one, to which we added even-tempered diffuse functions, and d and f functions in its gaps. It has no counterpoise correction. Of the functionals, r²SCAN is the main one, and only ωB97M-V has a term for dispersion.", "search": "At each distance r²SCAN searched the spins and the numbers of filled σ, π, δ and φ orbitals, in the like double-zeta basis, with real orbitals and the symmetry C2v. It moved one electron at a time, tried the neighbouring distances' configurations and orbitals, and tried opposite spins on the two atoms. The other methods ranked up to twelve of its configurations within 2 eV of its lowest, in that basis. Its own lowest few and each of theirs were then run in the triple-zeta basis, where each method gives its lowest. They all start from r²SCAN's orbitals, so they can miss a state that it puts higher or lacks, as where Hartree–Fock would part the two spins further, or slide into another of the same symmetry. No solution's stability was tested, so one may be a saddle point, and too high. For each free atom, up to eight within 2 eV were run in every method. A d-block atom was also run from every high-spin filling of its s and d orbitals, and of their hybrids. Under about 100 eV, Hartree–Fock then made a like search of its own for the pair, and gives the lower of its two results. MP2 and CCSD(T) weren't run on that search's states.", "correlated_methods": "CCSD(T) is unrestricted MP2 in the triple-zeta basis, plus the difference between CCSD(T) and MP2 in the double-zeta one, without its highest empty orbitals. For the pair it's the lowest over the configurations that are lowest in r²SCAN, ωB97M-V or MP2. A run with an amplitude over 0.6 has broken down, and isn't counted, for the pair or for an atom. CCSD(T) also needs the same Hartree–Fock determinant in both bases. So under 100 eV it isn't given where a jump in the difference between their MP2 correlation energies suggests otherwise, as at about 0.2% of points. MP2 and CCSD(T) correlate the outer 35 of the 81 electrons, and are given only at distances where a gap still lies between those and the rest. In MP2 tests of four heavy pairs that freeze shallow shells, that raised the repulsion by up to 4% at 20 to 110 eV, and by up to 16% at a few eV.", "formulas": "ZBL, Kr–C and Molière aren't calculations of this pair. They're the general screened Coulomb formulas that simulators of sputtering and implantation use, with the last two on Firsov's screening length, as in SDTrimSP's manual (Mutzke et al., report IPP 2019-02).", "numerical_checks": "A sample of 89 pairs was searched again, about twice as widely. Atoms with open d shells are the hardest to search, and there is one such atom in 39 of those pairs, and two in 14. Of the sample's 1845 distances, the second search was over 0.05 eV lower at 5 (at worst by 0.08 eV, for Mg–La at 2.2 Å, or 4% of its energy of 2.11 eV), and the first at 4 (at worst by 0.12 eV, for Br–Zr at 2 Å, or 7.1% of its energy of -1.67 eV). At 24 test geometries of 12 pairs, a much finer grid, exact integrals on the same density, and dropping fewer nearly dependent functions each moved r²SCAN's repulsion by at most 0.004 eV, and at most 0.7%.", "lab_check": "This sort of pair hasn't been checked against measurements, which we have only for pairs of noble gases. Pairs of noble gases missed our check against 26 curves of 14 pairs, which were fitted to the scattering of fast beams between 1954 and 1974, and mostly come from one review (Leonas, Sov. Phys. Usp. 15, 266 (1973)). At the middles of those curves, from 0.4 to 78 eV, r²SCAN's closest approach is off by a mean 5.4% (the mark was 5%, the signed mean is +3.7% and the worst 13%), CCSD(T)'s by 5.4% and the ZBL formula's by 9.7%. In its changes between pairs, of a mean 0.61 Å, r²SCAN is off by 21% (the mark was a third), with the right sign in 219 of the 222 over 0.1 Å.", "doubts": ["Some of these results are doubtful; see the notes after them."], "free_atoms_in_r²SCAN": {"Fe": {"spin": 4, "highest_filled_level_eV": -4.53}, "Cs": {"spin": 1, "highest_filled_level_eV": -2.32}}, "energies_eV": [{"distance_Å": 0.3, "r²SCAN": 8777.7, "LDA": 8754.3, "PBE0": 8772.8, "ωB97M-V": 8777.8, "Hartree–Fock": 8791.2, "ZBL": 9033.6, "Kr–C": 8661.8, "Molière": 9129.2}, {"distance_Å": 0.35, "r²SCAN": 5920.7, "LDA": 5899.6, "PBE0": 5917.3, "ωB97M-V": 5922.2, "Hartree–Fock": 5937.7, "ZBL": 6071.0, "Kr–C": 5821.5, "Molière": 6409.8}, {"distance_Å": 0.4, "r²SCAN": 4152.4, "LDA": 4134.7, "PBE0": 4149.9, "ωB97M-V": 4153.9, "Hartree–Fock": 4168.2, "MP2": 4162.8, "CCSD(T)": 4164.4, "ZBL": 4221.7, "Kr–C": 4038.6, "Molière": 4642.8}, {"distance_Å": 0.45, "r²SCAN": 2966.5, "LDA": 2951.9, "PBE0": 2964.8, "ωB97M-V": 2968.4, "Hartree–Fock": 2980.6, "MP2": 2973.5, "CCSD(T)": 2974.7, "ZBL": 3017.2, "Kr–C": 2874.3, "Molière": 3438.6}, {"distance_Å": 0.5, "r²SCAN": 2117.6, "LDA": 2105.7, "PBE0": 2116.1, "ωB97M-V": 2119.4, "Hartree–Fock": 2129.3, "MP2": 2122.8, "CCSD(T)": 2124.0, "ZBL": 2204.9, "Kr–C": 2089.5, "Molière": 2588.7}, {"distance_Å": 0.6, "r²SCAN": 1141.5, "LDA": 1133.0, "PBE0": 1141.1, "ωB97M-V": 1143.6, "Hartree–Fock": 1152.6, "MP2": 1145.6, "CCSD(T)": 1147.1, "ZBL": 1240.6, "Kr–C": 1162.1, "Molière": 1518.9}, {"distance_Å": 0.7, "r²SCAN": 668.8, "LDA": 661.9, "PBE0": 669.2, "ωB97M-V": 671.3, "Hartree–Fock": 681.2, "MP2": 672.2, "CCSD(T)": 674.5, "ZBL": 735.6, "Kr–C": 681.2, "Molière": 920.0}, {"distance_Å": 0.8, "r²SCAN": 411.4, "LDA": 405.5, "PBE0": 412.3, "ωB97M-V": 413.9, "Hartree–Fock": 424.9, "MP2": 413.6, "CCSD(T)": 416.6, "ZBL": 453.5, "Kr–C": 415.1, "Molière": 569.6}, {"distance_Å": 0.9, "r²SCAN": 252.5, "LDA": 247.2, "PBE0": 253.4, "ωB97M-V": 254.8, "Hartree–Fock": 265.8, "MP2": 252.9, "CCSD(T)": 256.6, "ZBL": 288.2, "Kr–C": 260.4, "Molière": 358.4}, {"distance_Å": 1.0, "r²SCAN": 155.4, "LDA": 150.8, "PBE0": 156.3, "ωB97M-V": 157.4, "Hartree–Fock": 167.4, "MP2": 155.0, "CCSD(T)": 158.6, "ZBL": 187.8, "Kr–C": 166.9, "Molière": 228.4}, {"distance_Å": 1.1, "r²SCAN": 98.27, "LDA": 94.34, "PBE0": 99.25, "ωB97M-V": 100.0, "Hartree–Fock": 109.2, "MP2": 97.76, "CCSD(T)": 100.9, "ZBL": 125.0, "Kr–C": 108.8, "Molière": 147.0}, {"distance_Å": 1.2, "r²SCAN": 64.26, "LDA": 60.84, "PBE0": 65.0, "ωB97M-V": 65.62, "Hartree–Fock": 73.81, "MP2": 63.27, "CCSD(T)": 66.29, "ZBL": 84.88, "Kr–C": 71.8, "Molière": 95.43}, {"distance_Å": 1.3, "r²SCAN": 41.28, "LDA": 38.23, "PBE0": 42.0, "ωB97M-V": 42.48, "Hartree–Fock": 50.54, "MP2": 39.73, "CCSD(T)": 43.01, "ZBL": 58.62, "Kr–C": 47.85, "Molière": 62.38}, {"distance_Å": 1.4, "r²SCAN": 26.6, "LDA": 23.78, "PBE0": 27.33, "ωB97M-V": 27.72, "Hartree–Fock": 35.77, "MP2": 24.5, "CCSD(T)": 28.12, "ZBL": 41.14, "Kr–C": 32.15, "Molière": 41.02}, {"distance_Å": 1.5, "r²SCAN": 17.11, "LDA": 14.48, "PBE0": 17.86, "ωB97M-V": 18.18, "Hartree–Fock": 25.48, "MP2": 14.75, "CCSD(T)": 18.46, "ZBL": 29.3, "Kr–C": 21.73, "Molière": 27.11}, {"distance_Å": 1.6, "r²SCAN": 10.96, "LDA": 8.499, "PBE0": 11.74, "ωB97M-V": 12.0, "Hartree–Fock": 18.62, "MP2": 8.813, "CCSD(T)": 12.15, "ZBL": 21.14, "Kr–C": 14.77, "Molière": 17.99}, {"distance_Å": 1.8, "r²SCAN": 4.568, "LDA": 2.414, "PBE0": 5.291, "ωB97M-V": 5.539, "Hartree–Fock": 10.54, "MP2": 3.834, "CCSD(T)": 5.892, "ZBL": 11.41, "Kr–C": 6.913, "Molière": 8.02}, {"distance_Å": 2.0, "r²SCAN": 1.826, "LDA": 0.189, "PBE0": 2.274, "ωB97M-V": 2.472, "Hartree–Fock": 6.565, "MP2": 2.104, "CCSD(T)": 2.615, "ZBL": 6.401, "Kr–C": 3.279, "Molière": 3.619}, {"distance_Å": 2.2, "r²SCAN": 0.493, "LDA": -0.781, "PBE0": 0.905, "ωB97M-V": 1.04, "Hartree–Fock": 4.516, "MP2": 0.679, "CCSD(T)": 1.169, "ZBL": 3.706, "Kr–C": 1.572, "Molière": 1.65}, {"distance_Å": 2.4, "r²SCAN": -0.216, "LDA": -1.145, "PBE0": 0.181, "ωB97M-V": 0.292, "Hartree–Fock": 3.054, "MP2": -0.035, "CCSD(T)": 0.459, "ZBL": 2.197, "Kr–C": 0.76, "Molière": 0.758}, {"distance_Å": 2.6, "r²SCAN": -0.618, "LDA": -1.358, "PBE0": -0.221, "ωB97M-V": -0.122, "Hartree–Fock": 2.04, "MP2": -0.434, "CCSD(T)": 0.079, "ZBL": 1.327, "Kr–C": 0.37, "Molière": 0.351}], "closest_approach": {"about": "The turning point of a head-on collision with that energy in the centre-of-mass frame, by interpolating each method's energies.", "values": [{"energy_eV": 1, "distance_Å": {"r²SCAN": 2.108, "LDA": 1.905, "PBE0": 2.181, "ωB97M-V": 2.208, "MP2": 2.143, "CCSD(T)": 2.237, "ZBL": 2.715, "Kr–C": 2.324, "Molière": 2.329}, "formulas'_errors_in_%_of_r²SCAN's_distance": {"ZBL": 28.8, "Kr–C": 10.3, "Molière": 10.5}, "of_the_methods_but_Hartree–Fock": {"spread_in_%_of_r²SCAN's_distance": 15.7, "against_ZBL": "all stop the atoms closer together"}}, {"energy_eV": 3, "distance_Å": {"r²SCAN": 1.895, "LDA": 1.769, "PBE0": 1.935, "ωB97M-V": 1.953, "Hartree–Fock": 2.409, "MP2": 1.883, "CCSD(T)": 1.966, "ZBL": 2.28, "Kr–C": 2.024, "Molière": 2.048}, "formulas'_errors_in_%_of_r²SCAN's_distance": {"ZBL": 20.3, "Kr–C": 6.8, "Molière": 8.0}, "of_the_methods_but_Hartree–Fock": {"spread_in_%_of_r²SCAN's_distance": 10.4, "against_ZBL": "all stop the atoms closer together"}}, {"energy_eV": 10, "distance_Å": {"r²SCAN": 1.621, "LDA": 1.57, "PBE0": 1.64, "ωB97M-V": 1.646, "Hartree–Fock": 1.821, "MP2": 1.574, "CCSD(T)": 1.652, "ZBL": 1.845, "Kr–C": 1.702, "Molière": 1.745}, "formulas'_errors_in_%_of_r²SCAN's_distance": {"ZBL": 13.8, "Kr–C": 5.0, "Molière": 7.7}, "of_the_methods_but_Hartree–Fock": {"spread_in_%_of_r²SCAN's_distance": 5.0, "against_ZBL": "all stop the atoms closer together"}}, {"energy_eV": 30, "distance_Å": {"r²SCAN": 1.373, "LDA": 1.351, "PBE0": 1.378, "ωB97M-V": 1.381, "Hartree–Fock": 1.451, "MP2": 1.359, "CCSD(T)": 1.385, "ZBL": 1.493, "Kr–C": 1.418, "Molière": 1.475}, "formulas'_errors_in_%_of_r²SCAN's_distance": {"ZBL": 8.8, "Kr–C": 3.3, "Molière": 7.5}, "of_the_methods_but_Hartree–Fock": {"spread_in_%_of_r²SCAN's_distance": 2.4, "against_ZBL": "all stop the atoms closer together"}}, {"energy_eV": 100, "distance_Å": {"r²SCAN": 1.096, "LDA": 1.087, "PBE0": 1.098, "ωB97M-V": 1.1, "Hartree–Fock": 1.122, "MP2": 1.095, "CCSD(T)": 1.102, "ZBL": 1.157, "Kr–C": 1.12, "Molière": 1.189}, "formulas'_errors_in_%_of_r²SCAN's_distance": {"ZBL": 5.6, "Kr–C": 2.2, "Molière": 8.5}, "of_the_methods_but_Hartree–Fock": {"spread_in_%_of_r²SCAN's_distance": 1.4, "against_ZBL": "all stop the atoms closer together"}}, {"energy_eV": 300, "distance_Å": {"r²SCAN": 0.865, "LDA": 0.861, "PBE0": 0.865, "ωB97M-V": 0.866, "Hartree–Fock": 0.874, "MP2": 0.865, "CCSD(T)": 0.868, "ZBL": 0.891, "Kr–C": 0.869, "Molière": 0.939}, "formulas'_errors_in_%_of_r²SCAN's_distance": {"ZBL": 3.0, "Kr–C": 0.5, "Molière": 8.6}, "of_the_methods_but_Hartree–Fock": {"spread_in_%_of_r²SCAN's_distance": 0.8, "against_ZBL": "all stop the atoms closer together"}}, {"energy_eV": 1000, "distance_Å": {"r²SCAN": 0.624, "LDA": 0.622, "PBE0": 0.624, "ωB97M-V": 0.624, "Hartree–Fock": 0.626, "MP2": 0.624, "CCSD(T)": 0.625, "ZBL": 0.64, "Kr–C": 0.627, "Molière": 0.683}, "formulas'_errors_in_%_of_r²SCAN's_distance": {"ZBL": 2.7, "Kr–C": 0.6, "Molière": 9.5}, "of_the_methods_but_Hartree–Fock": {"spread_in_%_of_r²SCAN's_distance": 0.4, "against_ZBL": "all stop the atoms closer together"}}, {"energy_eV": 3000, "distance_Å": {"r²SCAN": 0.4483, "LDA": 0.4476, "PBE0": 0.4482, "ωB97M-V": 0.4484, "Hartree–Fock": 0.449, "MP2": 0.4487, "CCSD(T)": 0.4487, "ZBL": 0.4509, "Kr–C": 0.4435, "Molière": 0.4737}, "formulas'_errors_in_%_of_r²SCAN's_distance": {"ZBL": 0.6, "Kr–C": -1.1, "Molière": 5.7}, "of_the_methods_but_Hartree–Fock": {"spread_in_%_of_r²SCAN's_distance": 0.3, "against_ZBL": "all stop the atoms closer together"}}]}, "momentum_transfer_cross_section": {"about": "The classical scattering integral of 1 − cos θ over the impact area, at that energy in the centre-of-mass frame, by our own quadrature. A calculated curve counts only where it's positive, so the pair's attraction is left out. The nuclear stopping is the energy that the moving atom loses to one at rest, integrated over the impact area, and so is that area times half its loss in a head-on collision. It's for the elements' mean masses, and leaves out electronic stopping.", "values": [{"energy_eV": 100, "area_Å²": {"r²SCAN": 4.36, "LDA": 4.29, "PBE0": 4.37, "ωB97M-V": 4.39, "MP2": 4.33, "CCSD(T)": 4.4, "ZBL": 4.9, "Kr–C": 4.56, "Molière": 5.06}, "formulas'_errors_in_%_of_r²SCAN's_area": {"ZBL": 12.4, "Kr–C": 4.5, "Molière": 16.1}, "nuclear_stopping": {"Fe on Cs": {"energy_in_the_laboratory_eV": 142, "eV_Å²": {"r²SCAN": 258.0, "ZBL": 290.0}}, "Cs on Fe": {"energy_in_the_laboratory_eV": 338, "eV_Å²": {"r²SCAN": 614.0, "ZBL": 690.0}}}}, {"energy_eV": 300, "area_Å²": {"r²SCAN": 2.76, "LDA": 2.74, "PBE0": 2.77, "ωB97M-V": 2.77, "MP2": 2.77, "CCSD(T)": 2.78, "ZBL": 2.98, "Kr–C": 2.83, "Molière": 3.26}, "formulas'_errors_in_%_of_r²SCAN's_area": {"ZBL": 7.8, "Kr–C": 2.4, "Molière": 18.0}, "nuclear_stopping": {"Fe on Cs": {"energy_in_the_laboratory_eV": 426, "eV_Å²": {"r²SCAN": 490.0, "ZBL": 529.0}}, "Cs on Fe": {"energy_in_the_laboratory_eV": 1014, "eV_Å²": {"r²SCAN": 1170.0, "ZBL": 1260.0}}}}, {"energy_eV": 1000, "area_Å²": {"r²SCAN": 1.52, "LDA": 1.51, "PBE0": 1.52, "ωB97M-V": 1.52, "MP2": 1.53, "CCSD(T)": 1.53, "ZBL": 1.6, "Kr–C": 1.53, "Molière": 1.81}, "formulas'_errors_in_%_of_r²SCAN's_area": {"ZBL": 5.1, "Kr–C": 0.7, "Molière": 19.4}, "nuclear_stopping": {"Fe on Cs": {"energy_in_the_laboratory_eV": 1420, "eV_Å²": {"r²SCAN": 899.0, "ZBL": 945.0}}, "Cs on Fe": {"energy_in_the_laboratory_eV": 3380, "eV_Å²": {"r²SCAN": 2140.0, "ZBL": 2250.0}}}}, {"energy_eV": 3000, "area_Å²": {"r²SCAN": 0.802, "LDA": 0.8, "PBE0": 0.802, "ωB97M-V": 0.803, "MP2": 0.804, "CCSD(T)": 0.804, "ZBL": 0.827, "Kr–C": 0.798, "Molière": 0.934}, "formulas'_errors_in_%_of_r²SCAN's_area": {"ZBL": 3.1, "Kr–C": -0.5, "Molière": 16.4}, "nuclear_stopping": {"Fe on Cs": {"energy_in_the_laboratory_eV": 4261, "eV_Å²": {"r²SCAN": 1420.0, "ZBL": 1470.0}}, "Cs on Fe": {"energy_in_the_laboratory_eV": 10140, "eV_Å²": {"r²SCAN": 3390.0, "ZBL": 3490.0}}}}]}, "electronic_states": {"about": "In r²SCAN. The screening is the energy as a share of the bare nuclei's repulsion. The spin is the excess of electrons with one spin over those with the other, or 2S. Where S² is well over S(S + 1), the determinant mixes several spin states, and its spin needn't be the true ground state's. Other methods' spins are given where their lowest configuration's differs. A dipole is positive if the second atom's end is. The next configuration's energy is over the lowest's, and is given only where one that was run lies within 1 eV. It has to differ in its numbers of σ, π, δ or φ electrons, or of doubly filled orbitals.", "values": [{"distance_Å": 0.3, "screening": 0.128, "electrons": "32 σ, 32 π, 13 δ, 4 φ", "spin": 1, "S²": 0.75, "highest_filled_level_eV": -2.84, "dipole_D": 1.82, "starts_tried": 16}, {"distance_Å": 0.35, "screening": 0.101, "electrons": "31 σ, 34 π, 12 δ, 4 φ", "spin": 3, "S²": 3.76, "highest_filled_level_eV": -5.35, "dipole_D": 0.89, "next_configuration_eV": 0.39, "starts_tried": 26}, {"distance_Å": 0.4, "screening": 0.0807, "electrons": "32 σ, 36 π, 12 δ, 1 φ", "spin": 1, "S²": 0.75, "highest_filled_level_eV": -7.17, "dipole_D": -0.33, "next_configuration_eV": 0.88, "starts_tried": 13}, {"distance_Å": 0.45, "screening": 0.0648, "electrons": "32 σ, 36 π, 12 δ, 1 φ", "spin": 1, "S²": 0.75, "highest_filled_level_eV": -1.75, "dipole_D": -0.27, "next_configuration_eV": 0.58, "starts_tried": 11}, {"distance_Å": 0.5, "screening": 0.0514, "electrons": "32 σ, 36 π, 13 δ", "spin": 1, "S²": 0.76, "highest_filled_level_eV": -2.39, "dipole_D": -0.5, "next_configuration_eV": 0.64, "starts_tried": 9}, {"distance_Å": 0.6, "screening": 0.0333, "electrons": "33 σ, 36 π, 12 δ", "spin": 1, "S²": 0.76, "highest_filled_level_eV": -2.42, "dipole_D": 0.41, "next_configuration_eV": 0.79, "starts_tried": 8}, {"distance_Å": 0.7, "screening": 0.0227, "electrons": "33 σ, 36 π, 12 δ", "spin": 1, "S²": 0.76, "highest_filled_level_eV": -2.32, "dipole_D": 0.04, "starts_tried": 8}, {"distance_Å": 0.8, "screening": 0.016, "electrons": "33 σ, 36 π, 12 δ", "spin": 1, "S²": 0.75, "highest_filled_level_eV": -3.86, "dipole_D": 1.1, "starts_tried": 6}, {"distance_Å": 0.9, "screening": 0.011, "electrons": "33 σ, 36 π, 12 δ", "spin": 1, "S²": 0.75, "highest_filled_level_eV": -3.68, "dipole_D": 1.74, "starts_tried": 5}, {"distance_Å": 1.0, "screening": 0.00754, "electrons": "33 σ, 36 π, 12 δ", "spin": 1, "S²": 0.75, "highest_filled_level_eV": -3.87, "dipole_D": 1.6, "starts_tried": 7}, {"distance_Å": 1.1, "screening": 0.00525, "electrons": "33 σ, 36 π, 12 δ", "spin": 1, "S²": 0.75, "highest_filled_level_eV": -4.73, "dipole_D": 0.58, "starts_tried": 8}, {"distance_Å": 1.2, "screening": 0.00374, "electrons": "34 σ, 36 π, 11 δ", "spin": 1, "S²": 0.75, "highest_filled_level_eV": -5.06, "dipole_D": -0.36, "next_configuration_eV": 0.12, "starts_tried": 13}, {"distance_Å": 1.3, "screening": 0.00261, "electrons": "34 σ, 36 π, 11 δ", "spin": 1, "S²": 0.75, "highest_filled_level_eV": -4.57, "dipole_D": -0.5, "next_configuration_eV": 0.56, "starts_tried": 13}, {"distance_Å": 1.4, "screening": 0.00181, "electrons": "34 σ, 36 π, 11 δ", "spin": 1, "S²": 0.75, "highest_filled_level_eV": -4.07, "dipole_D": -0.42, "next_configuration_eV": 0.84, "starts_tried": 14}, {"distance_Å": 1.5, "screening": 0.00125, "electrons": "34 σ, 36 π, 11 δ", "spin": 1, "S²": 0.76, "highest_filled_level_eV": -3.65, "dipole_D": -0.19, "spin_in_other_methods": {"Hartree–Fock": 3}, "starts_tried": 16}, {"distance_Å": 1.6, "screening": 0.000852, "electrons": "34 σ, 36 π, 11 δ", "spin": 1, "S²": 0.77, "highest_filled_level_eV": -3.26, "dipole_D": 0.22, "spin_in_other_methods": {"Hartree–Fock": 3}, "starts_tried": 15}, {"distance_Å": 1.8, "screening": 0.000399, "electrons": "34 σ, 36 π, 11 δ", "spin": 1, "S²": 0.92, "highest_filled_level_eV": -2.77, "dipole_D": 1.8, "spin_in_other_methods": {"PBE0": 3, "Hartree–Fock": 3}, "next_configuration_eV": 0.31, "starts_tried": 20}, {"distance_Å": 2.0, "screening": 0.000177, "electrons": "35 σ, 36 π, 10 δ", "spin": 3, "S²": 3.88, "highest_filled_level_eV": -3.38, "dipole_D": 5.56, "next_configuration_eV": 0.12, "starts_tried": 21}, {"distance_Å": 2.2, "screening": 5.27e-05, "electrons": "35 σ, 36 π, 10 δ", "spin": 3, "S²": 3.9, "highest_filled_level_eV": -3.18, "dipole_D": 6.27, "next_configuration_eV": 0.22, "starts_tried": 20}, {"distance_Å": 2.4, "screening": -2.51e-05, "electrons": "35 σ, 36 π, 10 δ", "spin": 3, "S²": 3.91, "highest_filled_level_eV": -3.16, "dipole_D": 6.59, "spin_in_other_methods": {"Hartree–Fock": 5}, "next_configuration_eV": 0.18, "starts_tried": 20}, {"distance_Å": 2.6, "screening": -7.8e-05, "electrons": "35 σ, 36 π, 10 δ", "spin": 3, "S²": 3.95, "highest_filled_level_eV": -2.85, "dipole_D": 6.79, "spin_in_other_methods": {"Hartree–Fock": 5}, "next_configuration_eV": 0.12, "starts_tried": 18}]}, "convergence_with_the_basis": [{"distance_Å": 0.45, "r²SCAN_eV": {"double_zeta": 3022.0, "triple_zeta": 2966.5, "quadruple_zeta": 2956.2}, "triple_over_quadruple_in_%": 0.3}, {"distance_Å": 0.9, "r²SCAN_eV": {"double_zeta": 258.0, "triple_zeta": 252.5, "quadruple_zeta": 251.8}, "triple_over_quadruple_in_%": 0.3}, {"distance_Å": 1.4, "r²SCAN_eV": {"double_zeta": 27.27, "triple_zeta": 26.6, "quadruple_zeta": 26.42}, "triple_over_quadruple_in_%": 0.7}, {"distance_Å": 1.8, "r²SCAN_eV": {"double_zeta": 4.681, "triple_zeta": 4.568, "quadruple_zeta": 4.51}, "triple_over_quadruple_in_%": 1.3}], "against_VASP": {"about": "How close VASP's PAW files can come. These are other runs than those above: r²SCAN without spin and with Fermi smearing of 0.3 eV, for the pair and its atoms, so that both codes treat spin and occupations alike. The values are free energies. VASP had its PBE-made files, a cubic box of 11 Å and the stated cutoff. Its error is against PySCF with all electrons, and includes those of its frozen cores, its overlapping spheres, its cutoff and its box, and that of PySCF's basis. The box's reached 3.5% in tests with Cs, at 3 eV. VASP's error is given as a percentage only where the all-electron repulsion is over 3 eV. A null is a run that didn't converge or finish, as VASP's may not where its spheres overlap far.", "values": [{"distance_Å": 1.0, "all_electrons_eV": 152.7, "VASP_eV": {"Fe and Cs_sv at 400 eV": 149.6, "Fe_pv and Cs_sv at 400 eV": 205.9, "Fe_sv_GW and Cs_sv_GW at 900 eV": 191.2}, "error_in_%": {"Fe and Cs_sv at 400 eV": -2.0, "Fe_pv and Cs_sv at 400 eV": 34.9, "Fe_sv_GW and Cs_sv_GW at 900 eV": 25.3}}, {"distance_Å": 1.1, "all_electrons_eV": 95.62, "VASP_eV": {"Fe and Cs_sv at 400 eV": 102.9, "Fe_pv and Cs_sv at 400 eV": 132.7, "Fe_sv_GW and Cs_sv_GW at 900 eV": 128.0}, "error_in_%": {"Fe and Cs_sv at 400 eV": 7.6, "Fe_pv and Cs_sv at 400 eV": 38.8, "Fe_sv_GW and Cs_sv_GW at 900 eV": 33.8}}, {"distance_Å": 1.2, "all_electrons_eV": 61.21, "VASP_eV": {"Fe and Cs_sv at 400 eV": 69.83, "Fe_pv and Cs_sv at 400 eV": 84.45, "Fe_sv_GW and Cs_sv_GW at 900 eV": 85.4}, "error_in_%": {"Fe and Cs_sv at 400 eV": 14.1, "Fe_pv and Cs_sv at 400 eV": 38.0, "Fe_sv_GW and Cs_sv_GW at 900 eV": 39.5}}, {"distance_Å": 1.3, "all_electrons_eV": 38.55, "VASP_eV": {"Fe and Cs_sv at 400 eV": 46.43, "Fe_pv and Cs_sv at 400 eV": 52.94, "Fe_sv_GW and Cs_sv_GW at 900 eV": 56.12}, "error_in_%": {"Fe and Cs_sv at 400 eV": 20.4, "Fe_pv and Cs_sv at 400 eV": 37.3, "Fe_sv_GW and Cs_sv_GW at 900 eV": 45.6}}, {"distance_Å": 1.4, "all_electrons_eV": 23.99, "VASP_eV": {"Fe and Cs_sv at 400 eV": 30.06, "Fe_pv and Cs_sv at 400 eV": 32.47, "Fe_sv_GW and Cs_sv_GW at 900 eV": 35.02}, "error_in_%": {"Fe and Cs_sv at 400 eV": 25.3, "Fe_pv and Cs_sv at 400 eV": 35.4, "Fe_sv_GW and Cs_sv_GW at 900 eV": 46.0}}, {"distance_Å": 1.5, "all_electrons_eV": 14.56, "VASP_eV": {"Fe and Cs_sv at 400 eV": 18.87, "Fe_pv and Cs_sv at 400 eV": 19.42, "Fe_sv_GW and Cs_sv_GW at 900 eV": 20.11}, "error_in_%": {"Fe and Cs_sv at 400 eV": 29.7, "Fe_pv and Cs_sv at 400 eV": 33.4, "Fe_sv_GW and Cs_sv_GW at 900 eV": 38.1}}, {"distance_Å": 1.6, "all_electrons_eV": 8.453, "VASP_eV": {"Fe and Cs_sv at 400 eV": 11.43, "Fe_pv and Cs_sv at 400 eV": 11.3, "Fe_sv_GW and Cs_sv_GW at 900 eV": 10.83}, "error_in_%": {"Fe and Cs_sv at 400 eV": 35.2, "Fe_pv and Cs_sv at 400 eV": 33.7, "Fe_sv_GW and Cs_sv_GW at 900 eV": 28.1}}, {"distance_Å": 1.8, "all_electrons_eV": 2.11, "VASP_eV": {"Fe and Cs_sv at 400 eV": 3.516, "Fe_pv and Cs_sv at 400 eV": 3.313, "Fe_sv_GW and Cs_sv_GW at 900 eV": 2.699}}, {"distance_Å": 2.0, "all_electrons_eV": -0.213, "VASP_eV": {"Fe and Cs_sv at 400 eV": 0.467, "Fe_pv and Cs_sv at 400 eV": 0.4, "Fe_sv_GW and Cs_sv_GW at 900 eV": 0.019}}, {"distance_Å": 2.2, "all_electrons_eV": -0.915, "VASP_eV": {"Fe and Cs_sv at 400 eV": -0.563, "Fe_pv and Cs_sv at 400 eV": -0.576, "Fe_sv_GW and Cs_sv_GW at 900 eV": -0.804}}]}, "notes_on_the_results": {"doubts": ["At 1.8 Å a coupled-cluster amplitude is over 0.25, so one determinant describes the pair poorly, and MP2 and CCSD(T) are less sure there.", "At 1.4, 1.5, 1.6, 1.8 Å MP2 is over 1.5 eV and over 10% from CCSD(T), so its second order isn't enough there."]}, "run_times": ["a free atom's levels in PySCF, in r²SCAN and then Hartree–Fock, to choose its frozen core, 2 runs (1 atoms): 6 to 9 s each on 16 vCPUs (AMD EPYC).", "all-electron runs of a free atom in PySCF: a search of its configurations in r²SCAN, and then LDA, PBE0, ωB97M-V, Hartree–Fock, MP2 and CCSD(T), 2 runs (1 atoms): 110 to 116 s each on 16 vCPUs (AMD EPYC, Intel Xeon).", "all-electron runs of the pair at each distance in PySCF: a search of its configurations in r²SCAN, and then LDA, PBE0, ωB97M-V, Hartree–Fock, MP2 and CCSD(T) (2 atoms): 6,994 s on 32 vCPUs (AMD EPYC).", "a search of the pair's configurations, in all-electron Hartree–Fock in PySCF (2 atoms): 3,930 s on 16 vCPUs (Intel Xeon).", "all-electron runs of a free atom in PySCF, from each high-spin filling of its s and d orbitals: r²SCAN, LDA, PBE0, ωB97M-V, Hartree–Fock, MP2 and CCSD(T) (1 atoms): 98 s on 16 vCPUs (AMD EPYC).", "all-electron r²SCAN single points without spin in PySCF, of the pair and its atoms (2 atoms): 258 s on 16 vCPUs (AMD EPYC)."]}